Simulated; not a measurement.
{"subject": "4H-SiC with Te on 1.56% of the C sites (7.6×10²⁰ cm⁻³)", "series": ["Dopants on 1.56% of the C sites of 4H-SiC (7.6×10²⁰ cm⁻³)", "Te on C in 4H-SiC"], "host": {"name": "4H-SiC", "space_group": "P6_3mc", "conventional_vectors_ang": {"a": [1.539, -2.665, 0.0], "b": [-3.078, 0.0, 0.0], "c": [0.0, 0.0, -10.077]}, "about": "Its lattice was relaxed beforehand in our DFT code, with r²SCAN.", "conduction_edge_at": "M", "valence_edge_at": "Γ"}, "cell": {"about": "One neutral dopant in a periodic cell with the undoped lattice, so the dopants form an ordered array, all of them substitutional, with no pairs, clusters or compensating defects. It doesn't show whether so much can be dissolved, or how much of it would be active in a real sample. In particular, one neutral dopant can't form a negative DX centre by taking another's electron.", "formula": "Si64C63Te", "nearest_dopants_apart_ang": 10.1, "vectors_ang": [[0.0, 0.0, 10.077], [12.311, 0.0, 0.0], [-6.156, 10.662, 0.0]]}, "structure": {"method": "r²SCAN in VASP 6.6.1 (our patched build), on a k-mesh of 3×3×3, through Γ, with our own optimiser. PBEsol first relaxed 12 starts with no symmetry in a cell of 72 atoms: the dopant on each of the 2 distinct sites, and on the best one or two, with its neighbours moved out or in, with a bond broken in either of two ways, and shaken. r²SCAN then relaxed the lowest few there, each with the symmetry that it nearly had, and the best once more with no symmetry and a bond stretched. The lowest, and up to three others that might be lower at this concentration, were then relaxed in this cell. A form with less symmetry is taken only if it's lower by about 0.03 eV. In r²SCAN, a dopant whose valence differs from the replaced atom's began with a moment, and unless one is given lost it, or was lower without it. A hybrid's own relaxation, which wasn't run, might trap a carrier that this leaves free.", "known_error": "The search can miss a lower form for a dopant with two or more spare electrons. ", "site": "C 2b, beside 4 Si (hexagonal)", "point_group": "m", "keeps_the_site's_symmetry": false, "dopant's_move_ang": 0.16, "bonds_ang": ["Si 2.343", "Si 2.343", "Si 2.352", "Si 2.492"], "the_replaced_atom's_bonds_ang": ["Si 1.883", "Si 1.883", "Si 1.883", "Si 1.895"], "atoms_near_the_dopant_ang": ["Te 0.000 0.000 0.000", "Si -2.001 0.996 0.702", "Si -0.138 -2.231 0.702", "Si -0.129 -0.074 -2.347", "Si 2.033 1.174 0.836", "C 3.025 -0.111 -0.090", "C 1.416 2.675 -0.090", "C 1.409 0.814 2.558", "C 1.448 0.836 -2.669", "C -1.709 2.650 -0.058", "C 1.440 -2.804 -0.058", "C -1.716 0.838 2.520", "C -0.132 -1.905 2.520", "C -1.707 0.835 -2.650", "C -0.130 -1.896 -2.650", "C -3.282 -0.077 -0.058", "C -1.708 -2.803 -0.058", "Si 1.420 -0.967 3.094", "Si -0.127 1.714 3.094", "Si -0.121 3.493 0.569", "Si 2.965 -1.851 0.569", "Si 2.965 -0.073 -1.964", "Si 1.419 2.605 -1.964", "Si -1.684 -0.972 3.089", "Si -1.675 2.605 -1.964", "Si 1.418 -2.753 -1.964", "Si -3.225 -1.862 0.576", "Si -3.222 -0.071 -1.960", "Si -1.673 -2.755 -1.960"], "other_forms": [{"energy_over_it_eV": 0.22, "site": "C 2b, beside 4 Si (hexagonal)", "point_group": "3m", "keeps_the_site's_symmetry": true, "dopant's_move_ang": 0.05, "bonds_ang": ["Si 2.358", "Si 2.378", "Si 2.378", "Si 2.378"]}, {"energy_over_it_eV": 0.22, "site": "C 2a, beside 4 Si (quasi-cubic)", "point_group": "m", "keeps_the_site's_symmetry": false, "dopant's_move_ang": 0.16, "bonds_ang": ["Si 2.351", "Si 2.351", "Si 2.357", "Si 2.503"]}], "notes": ["Another site or form lies close, and the other methods might prefer it."]}, "lattice_strain": {"method": "r²SCAN in VASP 6.6.1 (our patched build): the doped cell's stress, less the undoped cell's and corrected for the plane waves' cutoff and the forces left on its atoms, over the host's stiffness. This is the strain that would free the cell, to first order, averaged over the dopant's orientations. It includes the free carriers' own effect. The bands below are at the undoped lattice, and the gap's further change is the undoped host's under this strain, in r²SCAN.", "known_error": "Against measured lattices, for 17 dopants in Si, Ge, diamond, GaAs, GaSb and two oxides, the median error in the strain over the dopants' density was 0.25 Å³, or 9%, with every sign right, which passed our check. In those oxides, Nb's in SrTiO₃ was 1% too large, and Sn's in In₂O₃ 37% too small. It has no layered host.", "mean_linear_strain_percent": 0.551, "by_axis_percent": {"across c": 0.558, "along c": 0.537}, "linear_strain_over_the_dopants'_density_ang3": 7.29, "gap's_further_change_eV": -0.006}, "bands": {"method": "Each method is a self-consistent run in VASP 6.6.1 (our patched build) on the structure above, with a Gaussian smearing of 0.08 eV and no spin–orbit coupling. Our own script unfolds its orbitals by projecting them on the host's Bloch states. A doped cell's band edge is where most of the weight of the host's edge state has gone, so the dopant's own states may lie in the gap beyond it. Where the dopant splits degenerate states, an edge or valley is the mean of those that fold onto one k-point of the cell. Changes are from the same cell with no dopant, and an edge's own shift is against the mean potential at the cores of the host's atoms beyond the dopant's neighbours. A share on an atom is that of the weight within all the atoms' spheres. Carriers count as free where over half of their orbital (or 35%, if that gives a whole number of them) lies on the host's few states nearest the edge, or nearly all on its nearest dozen, and the edge itself holds some. Two filled orbitals that share one such state evenly count as one. The plane waves reach 430 eV, with the PAW files C_GW, Si_GW and Te_GW. Levels are from the doped cell's valence edge, and their ranges are over the k-points that were run. The dopant's own are the states with over a quarter of their weight on it, within the energies that were looked at. For these levels, an edge that isn't well defined is taken as the undoped cell's, aligned by the potential at the cores, or, in a cell with no free carriers or partly filled band, as its lowest empty level, if that is higher.", "known_error": "Which of a dopant's carriers are bound, and its own levels, weren't checked against measurements, and one dopant in a cell can't be a mixture of charge states. Mo on 6.25% of In₂O₃'s In sites has no free electrons here in HSE06, though measured Mo-doped films have 2 to 5×10²⁰ cm⁻³. In our tests on F in ZnO and Al in Si, a cutoff of 620 eV with finer grids moved the meta-GGAs' change of gap, Fermi level and mass by at most 1%. For Al in 54 atoms of Si, a finer k-mesh moved HSE06's by 3%, 1% and under 1%. The array's shape matters. For 147 dopants in two shapes of cell, scaled to one concentration, r²SCAN's change of gap differed by a median of 0.012 eV (28% of it), and for one in ten by over 0.04 eV, or more than its own size.", "HSE06, a screened hybrid": {"k_mesh": "2×2×2, shifted off Γ", "spin": "It was run without spin.", "outcome": "It gives no free carriers.", "undoped_gap_eV": 3.136, "conduction_edge": {"note": "It isn't well defined, since the dopant spreads its weight over levels that lie well apart.", "split_between": [{"shift_eV": -1.171, "weight_percent": 12}, {"shift_eV": -0.12, "weight_percent": 16}, {"shift_eV": -0.028, "weight_percent": 58}, {"shift_eV": 0.12, "weight_percent": 8}]}, "valence_edge": {"note": "It isn't well defined, since the dopant spreads its weight over levels that lie well apart.", "split_between": [{"shift_eV": -0.246, "weight_percent": 24}, {"shift_eV": 0.062, "weight_percent": 43}, {"shift_eV": 0.297, "weight_percent": 23}]}, "gap_between_the_cell's_filled_and_empty_bands_at_the_k_points_run_eV": 0.591, "impurity_bands_in_the_gap": [{"range_at_its_few_k_points_eV": [-0.15, 0.3], "on_the_dopant_percent": 20, "on_its_neighbours_percent": 5, "can_hold_electrons": 2}, {"range_at_its_few_k_points_eV": [1.96, 2.42], "on_the_dopant_percent": 6, "on_its_neighbours_percent": 25, "can_hold_electrons": 2}], "energies_looked_at_eV": [-1.0, 6.6], "notes": ["Its k-mesh is too coarse to give a wide band's mean level or filling, and may part one such band into several entries."]}, "r²SCAN, a meta-GGA": {"k_mesh": "4×4×4, shifted off Γ", "spin": "It was run without spin.", "outcome": "It gives no free carriers.", "undoped_gap_eV": 2.605, "conduction_edge": {"note": "It isn't well defined, since the dopant spreads its weight over levels that lie well apart.", "split_between": [{"shift_eV": -0.926, "weight_percent": 13}, {"shift_eV": -0.112, "weight_percent": 15}, {"shift_eV": -0.022, "weight_percent": 59}]}, "valence_edge": {"note": "It isn't well defined, since the dopant spreads its weight over levels that lie well apart.", "split_between": [{"shift_eV": -0.238, "weight_percent": 23}, {"shift_eV": 0.055, "weight_percent": 44}, {"shift_eV": 0.269, "weight_percent": 24}]}, "gap_between_the_cell's_filled_and_empty_bands_at_the_k_points_run_eV": 0.316, "impurity_bands_in_the_gap": [{"mean_eV": 0.05, "range_eV": [-0.23, 0.27], "filled_percent": 100, "on_the_dopant_percent": 21, "on_its_neighbours_percent": 5, "can_hold_electrons": 2}, {"mean_eV": 2.03, "range_eV": [1.68, 2.18], "filled_percent": 100, "on_the_dopant_percent": 5, "on_its_neighbours_percent": 24, "can_hold_electrons": 2}], "energies_looked_at_eV": [-1.0, 6.1]}, "TASK, a meta-GGA made for band gaps": {"k_mesh": "4×4×4, shifted off Γ", "spin": "It was run without spin.", "outcome": "It gives no free carriers.", "undoped_gap_eV": 2.955, "conduction_edge": {"note": "It isn't well defined, since the dopant spreads its weight over levels that lie well apart.", "split_between": [{"shift_eV": -1.1, "weight_percent": 13}, {"shift_eV": -0.098, "weight_percent": 16}, {"shift_eV": -0.013, "weight_percent": 63}]}, "valence_edge": {"note": "It isn't well defined, since the dopant spreads its weight over levels that lie well apart.", "split_between": [{"shift_eV": -0.246, "weight_percent": 23}, {"shift_eV": 0.062, "weight_percent": 44}, {"shift_eV": 0.293, "weight_percent": 24}]}, "gap_between_the_cell's_filled_and_empty_bands_at_the_k_points_run_eV": 0.507, "impurity_bands_in_the_gap": [{"mean_eV": 0.07, "range_eV": [-0.23, 0.29], "filled_percent": 100, "on_the_dopant_percent": 22, "on_its_neighbours_percent": 5, "can_hold_electrons": 2}, {"mean_eV": 2.2, "range_eV": [1.86, 2.35], "filled_percent": 100, "on_the_dopant_percent": 5, "on_its_neighbours_percent": 24, "can_hold_electrons": 2}], "energies_looked_at_eV": [-1.0, 6.5]}, "LAK, a meta-GGA made for gaps and bonding": {"k_mesh": "4×4×4, shifted off Γ", "spin": "It was run without spin.", "outcome": "It gives no free carriers.", "undoped_gap_eV": 3.008, "conduction_edge": {"note": "It isn't well defined, since the dopant spreads its weight over levels that lie well apart.", "split_between": [{"shift_eV": -1.125, "weight_percent": 12}, {"shift_eV": -0.151, "weight_percent": 16}, {"shift_eV": -0.028, "weight_percent": 58}]}, "valence_edge": {"note": "It isn't well defined, since the dopant spreads its weight over levels that lie well apart.", "split_between": [{"shift_eV": -0.232, "weight_percent": 25}, {"shift_eV": 0.067, "weight_percent": 43}, {"shift_eV": 0.322, "weight_percent": 22}]}, "gap_between_the_cell's_filled_and_empty_bands_at_the_k_points_run_eV": 0.517, "impurity_bands_in_the_gap": [{"mean_eV": 0.1, "range_eV": [-0.23, 0.32], "filled_percent": 100, "on_the_dopant_percent": 23, "on_its_neighbours_percent": 6, "can_hold_electrons": 2}, {"mean_eV": 2.2, "range_eV": [1.88, 2.34], "filled_percent": 100, "on_the_dopant_percent": 6, "on_its_neighbours_percent": 24, "can_hold_electrons": 2}], "energies_looked_at_eV": [-1.1, 6.5]}, "agreement": "The methods agree on the number of free carriers."}, "run_times": ["PBEsol relaxation of a doped cell in VASP, 12 runs (72 atoms): 146 to 602 s each on 8 vCPUs (AMD EPYC, Intel Xeon).", "r²SCAN relaxation of a doped cell in VASP, 8 runs (72 to 128 atoms): 354 to 2,617 s each on 32 vCPUs (AMD EPYC).", "r²SCAN bands of the doped cell in VASP (128 atoms): 1,324 s on 32 vCPUs (AMD EPYC).", "r²SCAN stress of the doped cell in VASP (128 atoms): 3,282 s on 32 vCPUs (AMD EPYC).", "r²SCAN stress of the undoped cell in VASP (128 atoms): 677 s on 32 vCPUs (AMD EPYC).", "r²SCAN bands of the undoped cell in VASP (128 atoms): 841 s on 32 vCPUs (AMD EPYC).", "TASK bands of the doped cell in VASP (128 atoms): 1,474 s on 32 vCPUs (Intel Xeon).", "TASK bands of the undoped cell in VASP (128 atoms): 1,054 s on 32 vCPUs (AMD EPYC).", "LAK bands of the doped cell in VASP (128 atoms): 1,536 s on 32 vCPUs (AMD EPYC).", "LAK bands of the undoped cell in VASP (128 atoms): 961 s on 32 vCPUs (AMD EPYC).", "HSE06 bands of the doped cell in VASP (128 atoms): 8,614 s on 32 vCPUs (AMD EPYC).", "HSE06 bands of the undoped cell in VASP (128 atoms): 6,954 s on 32 vCPUs (Intel Xeon)."]}